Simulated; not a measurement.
{"material": "amorphous La₂Hf₂O₇", "defect": "Ta in place of Hf", "method": "These results are calculated by density functional theory, in the hybrid HSE06 unless a key names another functional. The film is modelled by 6 periodic cells, with no surface, which were chosen from 8 for a low energy and a wide gap. First the learned potential PET-MAD-S 1.6 quenched them from the melt at about 80 K/ps, with springs to keep hot anions from pairing. r²SCAN then aged each by keeping whichever of over 100 local disturbances lowered it, and r²SCAN+rVV10 relaxed it to zero stress. Plain r²SCAN then relaxed its atoms once more. Each site is a random Hf atom of a cell. The film only relaxes about the defect, and isn't melted or annealed with it, so an impurity that was there during growth may be bonded otherwise. Our plane-wave PAW DFT code relaxed each charge at fixed volume and spin, first in r²SCAN (500 eV) from distorted starts and from the neighbouring charges' structures, and then in HSE06 (450 eV) from the best of those, at Γ. Spin–orbit coupling and zero-point motion are left out. Charged cells have Kumagai and Oba's correction, and vertical levels that of Gake et al., both in our own code, with the film's dielectric constants from perturbation theory in r²SCAN, at Γ in one to three of its cells.", "known_error": "In our tests, mostly on vacancies, H and main-group guests in oxides and nitrides, a site's thermodynamic level in HSE06 moved by 0.05 eV in VASP at the same structures (root mean square), by 0.2 in a cell four times as large, and by 0.2 with 60% more starts, which moved a mean of six sites by 0.1. Most hardly moved, and a few by 1 eV or more. Those starts moved HSE06's vertical levels by 0.4 eV, and formation energies in both HSE06 and r²SCAN by 0.2, apart from two sites in Si₃N₄. Where we compared them, HSE06's gaps of such cells lay from about 1.5 eV under measured ones (SiO₂ and AlN) to about 1 over (Nb₂O₅), so whether a level near an edge is in a real film's gap isn't settled.", "check_against_measurements": "In HSE06, eleven vertical levels in amorphous oxides were 0.9 eV from measured absorption, photoemission and detrapping energies (root mean square), which misses our bar of 0.6, though an absorption also has the attraction that these leave out. The error in a change was 1.2 eV, against 2.1 for predicting none. HSE06's thermodynamic levels in two silicate glasses failed against redox potentials in melts: under 80% of pairs were in order, and changes were worse than predicting none. A melt compensates each charge and these cells don't, and the errors follow the defect's charge, by about 1 eV for each unit.", "definitions": "A level is the Fermi level at which two relaxed charges are equal in energy, whatever barrier lies between them. A vertical level keeps the atoms of its first charge, and has no attraction between electron and hole. Each method's edges are its own highest filled and lowest empty levels of the same cell with nothing added. They can be tail states, and they and the film's own traps can lie on the miscoordinated atoms that a fast quench leaves. U is the level at which a charge gains an electron less that at which it loses one. It is given only at sites where every carrier is on or beside the defect, and the spin on the Ta changes in both steps with no bond between anions made or broken, so its mean needn't be the difference of the mean levels. A carrier counts as spread if under about half of it lies in a sphere of 15 atoms' volume. So small a cell can't hold a shallow, hydrogen-like state. A state with no unpaired electron is spin-restricted. Each method has its own state of each charge, which is the lowest that it found, except that one with a spread carrier has to be 0.7 eV lower to count, and one with a carrier trapped elsewhere 0.5 eV. Charges that weren't tried can be lower, as the film itself can trap further carriers. A bond is any contact within 0.45 Å of the covalent radii's sum that no third atom bridges at over 80°. Formation energies have the Fermi level at the method's own valence edge, and exchange atoms with bcc Ta and hcp Hf. They leave out what the glass itself gained, where undoing the defect shows a gain. If the Ta held all the change, its formal valence would be the charge plus 4. An atom's spin or share is that in its Voronoi cell.", "charges_tried": ["+1", "0", "−1"], "site": "3 of 6", "place_angstrom": [4.72, 1.98, 1.8], "bonds_of_the_Hf_that_was_there_in_r2scan": "O at 2.00, O at 2.06, O at 2.08, O at 2.09, O at 2.12, O at 2.24 Å", "the_host_cells_atoms_by_number_of_bonds_in_r2scan": {"Hf": {"5": 3, "6": 16, "7": 1}, "La": {"5": 1, "6": 3, "7": 7, "8": 8, "9": 1}, "O": {"3": 20, "4": 47, "5": 3}}, "structure_before_relaxing_made_from_the_r2scan_host": {"lattice_angstrom": [[11.878, 0.213, 0.035], [0.215, 11.761, 0.107], [0.031, 0.102, 11.601]], "positions_angstrom": {"Hf1": [8.32, 0.22, 1.72], "Hf2": [8.9, 5.42, 9.93], "Hf3": [9.6, 3.2, 1.26], "Hf4": [8.86, 8.99, 3.37], "Hf5": [3.09, 10.81, 6.84], "Hf6": [11.25, 7.83, 5.2], "Hf7": [8.63, 0.11, 5.78], "Hf8": [8.34, 3.37, 7.38], "Hf9": [8.2, 1.29, 10.08], "Hf10": [3.01, 11.13, 1.53], "Hf11": [10.87, 5.51, 7.36], "Hf12": [6.69, 7.65, 9.82], "Hf13": [6.96, 2.97, 3.93], "Hf14": [0.87, 2.73, 1.65], "Hf15": [2.46, 3.64, 7.59], "Hf16": [12.36, 8.85, 8.2], "Hf17": [5.81, 8.55, 2.03], "Hf18": [3.46, 4.99, 1.31], "Hf19": [4.3, 4.86, 4.51], "La20": [11.92, 11.23, 11.11], "La21": [5.7, 1.19, 7.35], "La22": [5.98, 11.13, 4.28], "La23": [7.05, 5.65, 1.49], "La24": [11.6, 6.52, 1.8], "La25": [3.09, 8.28, 11.35], "La26": [5.18, 4.05, 9.68], "La27": [0.02, 12.08, 7.2], "La28": [9.1, 9.24, 11.42], "La29": [11.3, 2.83, 9.51], "La30": [7.27, 6.34, 5.54], "La31": [2.79, 1.07, 9.82], "La32": [2.66, 8.25, 4.17], "La33": [1.42, 5.57, 10.1], "La34": [-1.32, 3.19, 4.52], "La35": [8.71, 8.99, 7.62], "La36": [4.11, 7.35, 7.68], "La37": [5.72, 10.82, 10.55], "La38": [2.62, 1.7, 4.64], "La39": [11.44, -0.19, 3.33], "O40": [7.03, 1.4, 5.2], "O41": [1.76, 3.27, 9.64], "O42": [10.84, 7.6, 7.4], "O43": [2.39, 10.52, -0.37], "O44": [8.33, 1.93, 0.34], "O45": [7.36, 10.03, 2.22], "O46": [9.73, 1.57, 2.54], "O47": [10.02, 0.65, 9.77], "O48": [0.94, 5.0, 7.61], "O49": [10.21, 10.87, 1.39], "O50": [0.65, 0.71, 9.46], "O51": [1.02, 7.27, 0.22], "O52": [3.57, 5.73, 11.05], "O53": [6.6, 7.38, 7.77], "O54": [8.24, 3.83, 5.38], "O55": [6.61, 1.35, 2.47], "O56": [8.28, 1.33, 7.6], "O57": [9.63, 7.95, 1.83], "O58": [4.84, 8.41, 9.79], "O59": [9.13, 5.0, 0.32], "O60": [3.68, 9.11, 6.22], "O61": [1.93, 9.9, 2.62], "O62": [4.82, 9.22, 3.61], "O63": [3.64, 5.18, 8.39], "O64": [3.09, 3.83, 5.69], "O65": [1.45, 10.37, 8.0], "O66": [6.83, 5.65, 10.36], "O67": [10.8, 9.4, 4.0], "O68": [7.43, 9.58, 9.54], "O69": [8.7, 3.3, 9.53], "O70": [5.19, 3.88, 1.0], "O71": [4.59, 9.8, 0.91], "O72": [10.36, 1.11, 5.24], "O73": [10.9, 5.29, 9.55], "O74": [10.77, 5.75, 5.37], "O75": [11.31, 2.68, 0.22], "O76": [8.23, 3.85, 2.61], "O77": [10.13, 10.65, 6.89], "O78": [1.21, 0.68, 1.27], "O79": [7.32, 10.61, 6.35], "O80": [3.87, 0.41, 2.86], "O81": [4.89, 2.86, 3.86], "O82": [4.78, 6.4, 5.62], "O83": [0.61, 7.05, 3.71], "O84": [8.97, 8.03, 5.23], "O85": [11.13, 9.45, 9.7], "O86": [3.12, 5.68, 3.22], "O87": [3.99, 2.48, 8.36], "O88": [1.44, 4.62, 0.89], "O89": [6.41, 3.6, 7.66], "O90": [7.94, 11.42, 11.49], "O91": [1.64, 11.42, 5.45], "O92": [8.78, 5.41, 7.77], "O93": [8.81, 7.41, 9.81], "O94": [6.26, 4.95, 3.9], "O95": [1.96, 7.69, 9.03], "O96": [2.93, 2.95, 2.04], "O97": [4.73, 6.87, 1.54], "O98": [4.23, 11.32, 8.5], "O99": [11.12, 4.16, 2.37], "O100": [0.59, 2.06, 3.55], "O101": [10.52, 3.43, 7.15], "O102": [0.98, 8.34, 6.09], "O103": [6.22, 1.19, 9.64], "O104": [4.39, 12.73, 11.95], "O105": [6.98, 8.09, 11.87], "O106": [1.58, 1.91, 6.97], "O107": [7.24, 7.52, 3.21], "O108": [8.74, 11.14, 3.92], "O109": [4.19, 0.26, 5.72], "Ta110": [4.72, 1.98, 1.8]}}, "gap_in_hse06_ev": 5.34, "gap_in_r2scan_ev": 4.25, "levels": [{"charges": "+1/0", "above_valence_edge_in_hse06_ev": 4.42, "below_conduction_edge_in_hse06_ev": 0.92, "above_valence_edge_in_r2scan_ev": 3.65}, {"charges": "0/−1", "above_valence_edge_in_hse06_ev": 4.44, "below_conduction_edge_in_hse06_ev": 0.9, "above_valence_edge_in_r2scan_ev": 3.68}], "vertical_levels": [{"from_charge": "0", "to_charge": "+1", "above_valence_edge_in_hse06_ev": 3.16, "below_conduction_edge_in_hse06_ev": 2.18}, {"from_charge": "−1", "to_charge": "0", "above_valence_edge_in_hse06_ev": 3.03, "below_conduction_edge_in_hse06_ev": 2.31}], "u_by_charge_in_hse06_ev": {"0": 0.02}, "states_in_hse06": [{"charge": "+1", "unpaired_electrons": 0, "lowest_of_the_charges_tried_at_fermi_levels": "below 4.42 eV", "formation_energy_in_r2scan_ev": -0.46, "correction_included_in_hse06_ev": 0.01, "bonds_of_the_added_Ta": "O at 1.89, O at 1.98, O at 1.99, O at 2.00, O at 2.01, O at 2.12 Å", "unpaired_electrons_tried_in_either_method": [0], "starts": {"HSE06": 1, "r²SCAN": 8}, "largest_force_ev_per_angstrom": 0.01, "relaxed_positions_of_atoms_that_moved_over_0.15_angstrom": {"La39": [11.28, -0.21, 3.35], "O61": [1.85, 10.08, 2.67], "O78": [1.43, 0.83, 0.96], "O100": [0.6, 1.93, 3.44], "O104": [4.55, 12.86, 12.03], "O106": [1.34, 2.11, 6.81]}}, {"charge": "0", "unpaired_electrons": 1, "carriers": "on or beside the defect", "lowest_of_the_charges_tried_at_fermi_levels": "above 4.42 eV and below 4.44 eV", "formation_energy_in_r2scan_ev": 3.19, "bonds_of_the_added_Ta": "O at 1.96, O at 2.01, O at 2.08, O at 2.08, O at 2.12, O at 2.12 Å", "atoms_with_most_spin": [{"atom": "Ta110", "spin": 0.56}], "unpaired_electrons_tried_in_either_method": [1], "starts": {"HSE06": 1, "r²SCAN": 10}, "largest_force_ev_per_angstrom": 0.012, "relaxed_positions_of_atoms_that_moved_over_0.15_angstrom": {"La31": [2.8, 1.15, 9.98], "La32": [2.58, 8.41, 4.18], "La39": [11.28, -0.21, 3.34], "O61": [1.87, 10.13, 2.66], "O78": [1.48, 0.88, 0.94], "O100": [0.59, 1.94, 3.44], "O104": [4.61, 12.85, 12.03], "O106": [1.4, 2.06, 6.87], "Ta110": [4.74, 2.1, 1.9]}}, {"charge": "−1", "unpaired_electrons": 0, "carriers": "on or beside the defect", "lowest_of_the_charges_tried_at_fermi_levels": "above 4.44 eV", "formation_energy_in_r2scan_ev": 6.87, "correction_included_in_hse06_ev": 0.15, "bonds_of_the_added_Ta": "O at 1.98, O at 2.02, O at 2.03, O at 2.06, O at 2.08, O at 2.29 Å", "other_minima": [{"uncorrected_energy_over_this_in_hse06_ev": 0.25, "unpaired_electrons": 2, "carriers": "some trapped elsewhere in the film"}], "unpaired_electrons_tried_in_either_method": [0, 2], "starts": {"HSE06": 2, "r²SCAN": 12}, "largest_force_ev_per_angstrom": 0.035, "relaxed_positions_of_atoms_that_moved_over_0.15_angstrom": {"Hf5": [3.12, 10.82, 7.0], "Hf19": [4.31, 4.83, 4.34], "La20": [12.01, 11.29, 11.01], "La23": [7.17, 5.7, 1.63], "La31": [2.88, 1.32, 10.1], "O50": [0.82, 0.8, 9.42], "O52": [3.61, 5.87, 11.02], "O54": [8.34, 3.68, 5.35], "O61": [1.87, 10.12, 2.73], "O70": [4.34, 3.22, 0.18], "O78": [1.56, 0.9, 0.91], "O81": [4.91, 2.73, 4.01], "O91": [1.71, 11.48, 5.67], "O94": [6.34, 4.92, 4.05], "O96": [2.97, 2.98, 2.32], "O97": [4.95, 6.75, 1.52], "O98": [4.21, 11.43, 8.65], "O100": [0.59, 1.86, 3.44], "O104": [4.63, 12.53, 12.12], "O106": [1.26, 2.21, 6.73]}}]}